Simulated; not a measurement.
{"formula": "Na2CdSnS4", "space_group": "I-4", "property": "band gap", "method": {"name": "HSE06, without phonons or spin–orbit coupling, but for the values that name the coupling", "program": "dft", "known_error": "In our tests on 150 semiconductors to which it gave 1 to 4 eV, HSE06 missed the measured gap by 0.3 eV on average, and was up to about 1 eV too narrow in ionic ones."}, "notes": ["The change that spin–orbit coupling makes to the gap is from HSE06 made self-consistent with it."], "structure": {"cell": {"a": 6.538, "c": 9.685}, "sites": [["Na", "2a", 0, 0, 0], ["Na", "2c", 0, 0.5, 0.25], ["Cd", "2b", 0, 0, 0.5], ["Sn", "2d", 0, 0.5, 0.75], ["S", "8g", 0.2122, 0.2657, 0.6243]], "relaxed_in": "r²SCAN+rVV10", "starting_structure": "a calculated one from the Materials Project"}, "values": {"band_gap_eV": 2.97, "gap_type": "direct", "valence_top_at": "Γ", "conduction_bottom_at": "Γ", "least_direct_gap_eV": 2.97, "band_gap_with_spin_orbit_eV": 2.97, "least_direct_gap_with_spin_orbit_eV": 2.97}, "ground_state": {"method": "r²SCAN+rVV10", "program": "dft", "energy_above_hull_meV_per_atom": 49, "band_gap_eV": 2.37, "band_gap_with_spin_orbit_eV": 2.37, "magnetic_order": "none"}, "notes_on_the_results": {"notes": ["The remaining notes are on the crystal's structure and ground state.", "The crystal's relaxation began in space group C2 with 8 atoms in the primitive cell, and ended within 0.03 Å of the higher symmetry of space group I-4."]}, "run_times": {"this_property": ["HSE06 single point with band energies (8 atoms, 48 k-points, bands at 3 k-points): 22 s on 16 vCPUs (Intel Xeon).", "HSE06 single point (8 atoms, 16 k-points): 6 s on 16 vCPUs (AMD EPYC).", "HSE06+SOC single point (8 atoms, 16 k-points): 35 s on 16 vCPUs (AMD EPYC).", "Together these used 17 vCPU-minutes."]}}